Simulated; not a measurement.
{"formula": "Ag5AsSe4", "space_group": "P1", "property": "Seebeck coefficient against doping and temperature", "of": {"carriers": "electrons"}, "method": {"name": "Boltzmann equation at a constant relaxation time, on HSE06's bands with spin–orbit coupling, as our own script fitted them to its levels and r²SCAN's", "program": "The DFT code and BoltzTraP2 26.3.1", "known_error": "In our only tests with gaps over 1 eV in r²SCAN, on three oxides and TiCoSb, whose gaps reach 2.2 eV, it fell short of all 14 measured coefficients, typically by a third."}, "notes": ["BoltzTraP2 interpolated the bands from 541 k-points that symmetry leaves distinct, and misses further points near the edges by about 2 meV.", "Each mass is that of one parabolic band with as many electrons and the same conductivity or Seebeck coefficient.", "The values without an axis are for grains of all orientations side by side. In so low a symmetry the axes are the conductivity's principal ones, which are found anew at each doping and temperature.", "While one sign of carrier conducts, the coefficient depends on how the relaxation time changes with energy, and not on its length. The second set of values has scattering in proportion to the density of states, which in doped crystals missed measurements by more, nearly always falling short, and sometimes had the wrong sign.", "Doping only moves the Fermi level in the static crystal's bands, which is crude at 10²¹ per cm³. Phonon drag and polarons are left out, and whether the crystal can be so doped or so heated isn't calculated.", "The remaining notes are on the crystal's structure and ground state.", "r²SCAN+rVV10 puts Cu's and Ag's filled d levels too high, so such a compound's gap is typically 0.6 to 1.1 eV too narrow, and can close."], "caution": "The crystal's structure or ground state is in some doubt; see the notes after the results.", "structure": {"cell": {"a": 4.361, "b": 6.647, "c": 7.8, "alpha": 94.12, "beta": 91.54, "gamma": 80.26}, "sites": [["Ag", "1a", 0, 0, 0], ["Ag", "1a", -0.3231, 0.2963, 0.6479], ["Ag", "1a", 0.2505, 0.983, 0.6653], ["Ag", "1a", 1.1072, 0.5625, 0.8159], ["Ag", "1a", 0.4352, -0.0041, 0.2994], ["As", "1a", 0.1121, 0.5599, 0.3138], ["Se", "1a", -0.0777, 0.2426, 0.3501], ["Se", "1a", 0.4154, 0.2237, 0.9179], ["Se", "1a", 0.8449, 0.7511, 0.5593], ["Se", "1a", 0.7465, 0.7, 0.0988]], "relaxed_in": "r²SCAN+rVV10", "starting_structure": "a calculated one from the Alexandria database"}, "values": {"net_doping_per_cm3": [1e+18, 1e+19, 1e+20, 1e+21], "seebeck_coefficient_microvolt_per_K": {"300 K": [-438, -250, -102, -52], "600 K": [-563, -368, -195, -88], "900 K": [-645, -448, -262, -114]}, "seebeck_coefficient_with_scattering_by_density_of_states_microvolt_per_K": {"300 K": [-353, -171, -50, -7], "600 K": [-464, -270, -102, -10], "900 K": [-534, -338, -153, -27]}, "seebeck_coefficient_by_axis_microvolt_per_K": {"best conducting": {"300 K": [-426, -239, -102, -53], "600 K": [-554, -360, -193, -90], "900 K": [-647, -450, -264, -117]}, "second": {"300 K": [-452, -262, -101, -43], "600 K": [-567, -370, -188, -74], "900 K": [-630, -433, -246, -99]}, "third": {"300 K": [-437, -250, -106, -64], "600 K": [-575, -381, -212, -102], "900 K": [-666, -469, -284, -128]}}, "conductivity_over_relaxation_time_1e18_per_ohm_m_s": {"300 K": [0.062, 0.61, 5.8, 43], "600 K": [0.056, 0.56, 5.3, 39], "900 K": [0.048, 0.48, 4.6, 35]}, "conductivity_over_relaxation_time_by_axis_1e18_per_ohm_m_s": {"best conducting": {"300 K": [0.084, 0.82, 7.4, 54], "600 K": [0.07, 0.69, 6.6, 49], "900 K": [0.059, 0.59, 5.6, 44]}, "second": {"300 K": [0.066, 0.68, 6.6, 43], "600 K": [0.065, 0.65, 6.0, 39], "900 K": [0.054, 0.54, 5.0, 34]}, "third": {"300 K": [0.035, 0.35, 3.3, 32], "600 K": [0.033, 0.33, 3.2, 30], "900 K": [0.031, 0.31, 3.0, 27]}}, "undoped_seebeck_coefficient_microvolt_per_K": {"900 K": -442}, "undoped_seebeck_coefficient_with_scattering_by_density_of_states_microvolt_per_K": {"900 K": -656}, "undoped_seebeck_coefficient_by_axis_microvolt_per_K": {"best conducting": {"900 K": -202}, "second": {"900 K": -757}, "third": {"900 K": -481}}, "undoped_conductivity_over_relaxation_time_1e18_per_ohm_m_s": {"900 K": 0.00061}, "undoped_conductivity_over_relaxation_time_by_axis_1e18_per_ohm_m_s": {"best conducting": {"900 K": 0.00082}, "second": {"900 K": 0.00057}, "third": {"900 K": 0.00043}}, "undoped_carriers_of_each_sign_per_cm3": {"900 K": 9000000000000000.0}, "fermi_level_above_the_conduction_band_bottom_eV": {"300 K": [-0.06, 0.01, 0.11, 0.32], "600 K": [-0.19, -0.07, 0.08, 0.3], "900 K": [-0.35, -0.18, 0.02, 0.27]}, "conductivity_mass_in_electron_masses": {"300 K": [0.46, 0.46, 0.49, 0.66], "600 K": [0.5, 0.51, 0.53, 0.71], "900 K": [0.59, 0.59, 0.62, 0.8]}, "seebeck_mass_in_electron_masses": {"300 K": [0.65, 0.68, 0.8, 1.8], "600 K": [0.86, 0.87, 0.99, 1.5], "900 K": [1.1, 1.1, 1.2, 1.4]}, "highest_power_factor_over_relaxation_time_1e10_W_per_m_K2_s": {"300 K": 12, "600 K": 32, "900 K": 49}, "doping_at_that_power_factor_per_cm3": {"300 K": 8e+20, "600 K": 7e+20, "900 K": 6e+20}, "seebeck_coefficient_at_that_power_factor_microvolt_per_K": {"300 K": -58, "600 K": -103, "900 K": -142}, "with_a_coefficient_of_at_least_100_microvolt_per_K": {"highest_power_factor_over_relaxation_time_1e10_W_per_m_K2_s": {"300 K": 6.1}, "doping_at_that_power_factor_per_cm3": {"300 K": 1e+20}, "seebeck_coefficient_at_that_power_factor_microvolt_per_K": {"300 K": -101}}, "gap_of_these_bands_eV": 1.52}, "ground_state": {"method": "r²SCAN+rVV10", "program": "dft", "energy_above_hull_meV_per_atom": 28, "magnetic_order": "none"}, "notes_on_the_results": {"notes": ["The bands are r²SCAN's, corrected by a fit to HSE06's own levels at 53 k-points. Near the edges the fit misses a point that is left out of it by about 6 meV, on average.", "The bands have a gap of 1.52 eV, against a gap of 1.06 eV in r²SCAN with spin–orbit coupling.", "Within 0.3 eV of their bottom, the conduction bands have minima at the zone-boundary point k = (0, 0.5, 0) (one valley), at the zone-boundary point k = (0.5, 0.5, −0.5) (one valley, 0.04 eV higher), at a point near k = (0.03, 0.08, 0.06) (2 valleys, in one spin–orbit branch, 0.16 eV higher), at Γ (one valley, in one spin–orbit branch, 0.22 eV higher) and further off at other points. Here k is in the reciprocal axes of the conventional cell. Valleys with a barrier of under 15 meV between them count as one. Where the coupling parts the spins, a valley that is named for a point may lie beside it.", "The undoped values hang on the gap, and the coefficient above all on the assumption that electrons and holes have the same relaxation time. At 900 K they hold only for a perfect crystal, since a real one's defects can outnumber so few carriers. At 300 and 600 K the gap is too wide for the sums to give them.", "The highest power factor is sought among the dopings of 10¹⁷ to 10²¹ per cm³ that give the coefficient the carriers' own sign, and leave the Fermi level within 0.5 eV of the gap. At 300 K its coefficient is under 100 μV/K in size, so the carriers' own conduction of heat would leave a poor thermoelectric.", "The remaining notes are on the crystal's structure and ground state.", "The crystal's relaxation moved far from the starting structure."]}, "run_times": {"this_property": ["r²SCAN single point (10 atoms, 48 k-points): 17 s on 4 vCPUs (AMD EPYC).", "r²SCAN single point (10 atoms, 180 k-points): 20 s on 16 vCPUs (AMD EPYC).", "r²SCAN single point with band energies (10 atoms, 48 k-points, bands at 154 k-points): 18 s on 16 vCPUs (AMD EPYC).", "r²SCAN single point with band energies, 3 runs (10 atoms, 48 k-points): from 20 s (bands at 15 k-points) to 31 s (bands at 44 k-points) on 4 vCPUs (AMD EPYC), summing to 78 s.", "r²SCAN+SOC single point with band energies, 11 runs (10 atoms, 48 k-points): from 36 s (bands at 87 k-points) to 2.2 min (bands at 75 k-points) on 16 vCPUs, summing to 13 min.", "Gaussian-process model of a hybrid's correction to the bands, 4 runs: 3 s each on 4 vCPUs (Intel Xeon), summing to 12 s.", "HSE06+SOC single point with band energies, 4 runs (10 atoms, 20 k-points, light settings): from 6.5 min to 7.8 min (both of those: bands at 9 k-points) on 16 vCPUs (Intel Xeon), summing to 29 min.", "BoltzTraP2, band interpolation and Boltzmann transport (10 atoms, 14 bands, 541 irreducible k-points): 8 s on 4 vCPUs (Intel Xeon).", "BoltzTraP2, band interpolation and search for valleys (10 atoms, 14 bands, 541 irreducible k-points): 5 s on 4 vCPUs (Intel Xeon).", "Together these used 11 vCPU-hours."]}}